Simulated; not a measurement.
{"series": "Capture at the levels of W_Hf in polar orthorhombic HfO₂", "what_changes": "the charge", "about": "These values are gathered from the members' own records, and the series may have further members that aren't given here. A pair of members is compared in the methods that have both. The methods disagree on it if two put it in opposite orders, each by more than any stated margin, and it's otherwise too close to tell if one is within that margin. Signs are counted likewise. A percentage is null where the mean size is within the margin. Agreement between methods doesn't show that they're right.", "quantities": [{"quantity": "the level above the valence band, in eV", "methods_and_checks": ["DFT, in supercells of 120 to 224 sites, with the screened hybrid HSE06, r²SCAN with 1/ε∞ of exact exchange (DD-r²SCAN), the middle-range hybrid HISS and plain r²SCAN. Each has its own band edges and its own curves, along the line between the two charges' minima. A small v is a vacancy. HSE06's levels passed their lab check, missing 55 measured ones, mostly in Si, Ge and GaN, by 0.13 eV on average (10% of the gap), while HISS's and r²SCAN's failed it. HSE06's differences within a host missed by 0.14 eV, nearly their own mean size, its only three in oxides were about 0.4 eV too shallow, and no gate oxide or silicon nitride was checked."], "members": [{"member": "(+2/+1)", "DD-r²SCAN": 3.3, "HISS": 3.35, "r²SCAN": 2.39}, {"member": "(+1/0)", "HSE06": 3.43, "DD-r²SCAN": 3.69, "HISS": 3.86, "r²SCAN": 2.74}, {"member": "(0/-1)", "note": "Its own record has further notes.", "HSE06": 4.85, "DD-r²SCAN": 5.19, "HISS": 5.46, "r²SCAN": 4.1}, {"member": "(-1/-2)", "note": "-2 is never the stable charge.", "HSE06": 5.26, "DD-r²SCAN": 5.78, "HISS": 6.16, "r²SCAN": 4.33}, {"member": "(-2/-3)", "note": "-2 is never the stable charge.", "HSE06": 5.12, "DD-r²SCAN": 5.65, "HISS": 5.97, "r²SCAN": 4.26}, {"member": "(-3/-4)", "HSE06": 5.44, "DD-r²SCAN": 5.98, "HISS": 6.3, "r²SCAN": 4.6}, {"member": "(-4/-5)", "note": "-5 is never the stable charge. Its own record has further notes. It's outside the gap in r²SCAN.", "HSE06": 5.86, "DD-r²SCAN": 6.23, "HISS": 6.55}, {"member": "(-5/-6)", "note": "-5 is never the stable charge. Its own record has further notes. It's outside the gap in r²SCAN. The search for starts, in HSE06 or r²SCAN, met a state well under its own lowest W_Hf(-6), at this charge or another, in which the host had rearranged further or another defect had formed. That state wasn't taken as a start.", "HSE06": 5.78, "DD-r²SCAN": 6.31, "HISS": 6.64, "r²SCAN": 4.99}]}, {"quantity": "the mean of the two charges' relaxation energies, in eV", "methods_and_checks": ["DFT, in supercells of 120 to 224 sites, with the screened hybrid HSE06, r²SCAN with 1/ε∞ of exact exchange (DD-r²SCAN), the middle-range hybrid HISS and plain r²SCAN. Each has its own band edges and its own curves, along the line between the two charges' minima. A small v is a vacancy. These missed their lab check: 20 in HSE06, mostly in GaN, were too large by 0.17 eV on average (53% of their mean), as an offset and not a factor, though changes within a host were good to 28%."], "members": [{"member": "(+2/+1)", "HSE06": 0.97, "DD-r²SCAN": 1.01, "r²SCAN": 0.89}, {"member": "(+1/0)", "HSE06": 0.95, "DD-r²SCAN": 0.99, "HISS": 1.03, "r²SCAN": 0.87}, {"member": "(0/-1)", "note": "Its own record has further notes. r²SCAN's rests on an extended curve.", "HSE06": 1.39, "DD-r²SCAN": 1.45, "HISS": 1.5, "r²SCAN": 1.29}, {"member": "(-1/-2)", "note": "-2 is never the stable charge. HSE06's, DD-r²SCAN's, HISS's and r²SCAN's rest on an extended curve.", "HSE06": 1.38, "DD-r²SCAN": 1.4, "HISS": 1.41}, {"member": "(-2/-3)", "note": "-2 is never the stable charge.", "DD-r²SCAN": 1.33, "HISS": 1.44, "r²SCAN": 1.13}, {"member": "(-3/-4)", "DD-r²SCAN": 1.12, "HISS": 1.17, "r²SCAN": 0.99}, {"member": "(-4/-5)", "note": "-5 is never the stable charge. Its own record has further notes. r²SCAN's rests on an extended curve.", "HSE06": 0.93, "DD-r²SCAN": 0.99, "HISS": 1.02, "r²SCAN": 0.84}, {"member": "(-5/-6)", "note": "-5 is never the stable charge. Its own record has further notes.", "HSE06": 1.14, "DD-r²SCAN": 1.18, "HISS": 1.22, "r²SCAN": 1.02}]}, {"quantity": "the classical barrier to capturing an electron, in eV, where the level is in the gap and the curves give one under 2.5", "methods_and_checks": ["DFT, in supercells of 120 to 224 sites, with the screened hybrid HSE06, r²SCAN with 1/ε∞ of exact exchange (DD-r²SCAN), the middle-range hybrid HISS and plain r²SCAN. Each has its own band edges and its own curves, along the line between the two charges' minima. A small v is a vacancy. These missed their lab check: half of 16 in HSE06 were 0.12 to 2.3 eV where the measured activation energy is under 0.09, so a high one doesn't show that the real capture is slow."], "members": [{"member": "(+2/+1)", "note": "HSE06's, DD-r²SCAN's and HISS's rest on an extended curve."}, {"member": "(+1/0)"}, {"member": "(0/-1)", "note": "Its own record has further notes. DD-r²SCAN's and r²SCAN's rest on an extended curve.", "HSE06": 0.0, "DD-r²SCAN": 0.02, "HISS": 0.0, "r²SCAN": 0.03}, {"member": "(-1/-2)", "note": "-2 is never the stable charge. HSE06's, DD-r²SCAN's, HISS's and r²SCAN's rest on an extended curve.", "HSE06": 0.05, "DD-r²SCAN": 0.01, "HISS": 0.06, "r²SCAN": 0.08}, {"member": "(-2/-3)", "note": "-2 is never the stable charge.", "HSE06": 0.02, "DD-r²SCAN": 0.0, "HISS": 0.07, "r²SCAN": 0.07}, {"member": "(-3/-4)", "HSE06": 0.06, "DD-r²SCAN": 0.01, "HISS": 0.06}, {"member": "(-4/-5)", "note": "-5 is never the stable charge. Its own record has further notes.", "DD-r²SCAN": 0.03, "HISS": 0.08}, {"member": "(-5/-6)", "note": "-5 is never the stable charge. Its own record has further notes."}]}, {"quantity": "the classical barrier to capturing a hole, in eV, where the level is in the gap and the curves give one under 2.5", "methods_and_checks": ["DFT, in supercells of 120 to 224 sites, with the screened hybrid HSE06, r²SCAN with 1/ε∞ of exact exchange (DD-r²SCAN), the middle-range hybrid HISS and plain r²SCAN. Each has its own band edges and its own curves, along the line between the two charges' minima. A small v is a vacancy. These missed their lab check: half of 16 in HSE06 were 0.12 to 2.3 eV where the measured activation energy is under 0.09, so a high one doesn't show that the real capture is slow."], "members": [{"member": "(+2/+1)"}, {"member": "(+1/0)", "note": "HSE06's, DD-r²SCAN's, HISS's and r²SCAN's rest on an extended curve."}, {"member": "(0/-1)", "note": "Its own record has further notes. HSE06's is over 2.5. r²SCAN's rests on an extended curve."}, {"member": "(-1/-2)", "note": "-2 is never the stable charge. HSE06's is over 2.5."}, {"member": "(-2/-3)", "note": "-2 is never the stable charge. HSE06's is over 2.5."}, {"member": "(-3/-4)", "note": "HSE06's is over 2.5."}, {"member": "(-4/-5)", "note": "-5 is never the stable charge. Its own record has further notes. HSE06's is over 2.5."}, {"member": "(-5/-6)", "note": "-5 is never the stable charge. Its own record has further notes. HSE06's is over 2.5."}]}]}